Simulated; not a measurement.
{"formula": "Sc2Co3Cu", "space_group": "R-3m", "property": "magnetocrystalline anisotropy and orbital moments", "method": {"name": "r²SCAN with spin–orbit coupling, in the projected form, by second variation, summed by tetrahedra, without the spins' canting", "program": "dft", "known_error": "On 20 ferromagnetic metals in our tests, given their measured structures and orders, it had the measured easy direction for 16 and the anisotropy constant within a factor of two for 10, but another order can reverse its sign. r²SCAN has no unique form for spins that can tilt. On 60 random magnets with small cells, in the DFT code but with smearing, older PAW data and coarser k-meshes, the spin–orbit part in its multicollinear form, which we trust less, differed from the projected form's by a median of 21%, and had the other sign for 6."}, "notes": ["The anisotropy field is 2K/M, the magnetic hardness is √(K/μ₀M²), and the bound on the energy product is for a coercivity as large as that field.", "The anisotropy is for 0 K, and includes the dipolar energy. We haven't tested the orbital moments against measurements.", "The remaining notes are on the crystal's structure and ground state.", "r²SCAN can give a metal moments that are too large, or that the real one lacks, and can choose the wrong order."], "values": {"anisotropy_constant_MJ_per_m3": 0.083, "anisotropy_energy_meV_per_magnetic_atom": 0.015, "easy_axis": "c", "direction_is_clear_of_the_k_point_error": true, "anisotropy_field_T": 0.45, "magnetic_hardness_parameter": 0.69, "bound_on_the_energy_product_kJ_per_m3": 43, "spin_magnetisation_T": 0.47, "orbital_moments_μB": {"spins along c": {"Sc": -0.004, "Co": 0.066}, "spins along a": {"Sc": -0.013, "Co": 0.063}}}, "structure": {"cell": {"a": 4.828, "c": 12.523}, "sites": [["Sc", "6c", 0, 0, 0.3817], ["Co", "9d", 0.5, 0, 0.5], ["Cu", "3a", 0, 0, 0]], "relaxed_in": "r²SCAN", "starting_structure": "a calculated one, made by putting other elements into a structure from the Materials Project or the Crystallography Open Database and relaxing it with the learned potential PET-OMat"}, "ground_state": {"method": "r²SCAN", "program": "dft", "energy_above_hull_meV_per_atom": 0, "magnetic_order": "ferromagnetic"}, "notes_on_the_results": {"notes": ["Spin–orbit coupling is added to the collinear state by second variation. In r²SCAN the spin moments within atomic spheres are Sc −0.31, Co 1.60 μB. The magnetic atoms are taken to be those of Co.", "The easy axis is c. Spins at right angles to it, along a, cost 0.0146 meV per magnetic atom more, so K = 0.083 MJ/m³, to within about 0.010 from the k-points and how they are summed.", "In meV per magnetic atom, the energy along a less that along c is made of +0.0387 from spin–orbit coupling in second variation with smearing, −0.0025 from removing the smearing and −0.0217 from the dipolar fields between the atoms (without a sample's shape). Half the change in each element's spin–orbit energy is Sc −0.0052, Co +0.0527, Cu −0.0103. That splits what two elements cause together equally between them, and would add up to the first part if second order were exact.", "Orbital moments are means over a site's atoms, projected on orthogonalised (Löwdin) atomic orbitals, in second variation, and positive where parallel to the atom's spin.", "The dipolar part is summed over the spin density of the run without spin–orbit coupling. It leaves out each atom's field on itself, taking an atom to be all the points that lie nearest to it. With touching spheres as the atoms, it would be −0.0203 meV per magnetic atom, in place of −0.0217.", "In its projected form, r²SCAN sees the spin density only along the direction that is being tested, so a tilt of the spins away from that direction has no exchange field. Symmetry lets the spins cant when they lie along some of these directions. The projected form leaves out the energy of that canting, which can exceed the whole anisotropy, and reverse its sign.", "The finest k-mesh has 3,584 points. The directions' energies are summed on it by tetrahedra, which have no smearing but converge more slowly with the k-mesh. The density, the spin and orbital moments and the elements' shares have a Gaussian smearing of 0.1 eV. The PAW data and the cutoff, of 561 eV, are the defaults of the DFT code."]}, "run_times": {"this_property": ["r²SCAN single point (6 atoms, 448 k-points, spin-polarised): 12 s on 4 vCPUs (Intel Xeon).", "NumPy and SciPy, dipolar sum over the spin density: 3 s on 4 vCPUs (Intel Xeon).", "r²SCAN single point with force-theorem magnetic anisotropy, continued from the converged state (6 atoms, 448 k-points, 3,584-point k-mesh for the non-self-consistent bands, spin-polarised): 87 s on 4 vCPUs (Intel Xeon).", "Together these used 6.8 vCPU-minutes."]}}